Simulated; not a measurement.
{"material": "amorphous Al₀.₉Hf₀.₁O₁.₅₅ on GaN", "family": "amorphous insulators on GaN and silicon carbide", "design": {"channel": "GaN", "host": "Al", "guest": "Hf", "share": 0.1, "nitrogen": 0}, "what": "one periodic stack of amorphous Al₀.₉Hf₀.₁O₁.₅₅ and GaN(0001), with two interfaces", "formula": "Al44Ga120Hf5H18N120O85", "method": "Quenched from the melt with the learned potential PET-MAD, and partly relaxed in r²SCAN with the channel's inner planes held. The barriers use this stack's line-up, HSE06 edges for the channel, and dielectric-dependent PBE0 edges for the vibrating glass. The channel is two mirrored halves, whose backs are capped with hydrogen and face each other across a gap.", "check_against_measurements": {"summary": "Barriers for holes were compared with 18 photoemission values from three groups, mostly of simple oxides on GaN. A change of insulator within one group's values was 0.63 eV off, against 1.03 eV for predicting no change, but among the metal oxides alone it was hardly better than predicting no change. Barriers for electrons failed the same check (1.6 eV off, no better than no change), and oxynitrides, the interface's own dipole and the other properties are unchecked.", "properties": {"barrier for holes": {"bar": "missed, with an error in a change of 0.63 eV, where 0.5 was allowed and predicting no change gives 1.03", "least_change_taken_as_resolved": "0.65 eV"}}, "failed": {"barrier for electrons": "an error in a change of 1.63 eV, against a bar of 0.50 and 1.60 for predicting no change"}}, "known_limit": "Against 12 measured cases on GaN and SiC, ten of this method's conduction edges were within about 0.8 eV, as often high as low. MgO's was about 3 eV too low, and that of an oxide of Al and Ti 1.5 eV too high. So a change in the barrier for electrons between insulators was no better than predicting none.", "caveats": ["By our own rule, a cell is partly crystallised if its cations' strongest Bragg peak is over half a perfect crystal's. Glassy ones have 0.15 to 0.4 of it, and some lie between.", "The hybrid's gaps of these glasses can miss those of real films by about 2 eV either way. Silica's is 9.9 eV against a measured 8.9 (Afanas'ev and Stesmans, 2000), and MgO's barriers on GaN are 2.3 eV for holes and 0.1 for electrons, against a measured 1.2 and 2.8 (Supardan and colleagues, 2019)."], "against_photoemission": "This very pair wasn't compared. In the check's Al₂O₃ on GaN, the insulator's conduction edge over the channel's valence edge is 0.13 eV above the median of 3 series of measurements (whose values span 0.8 eV), and the barrier for holes is within 0.1 eV of the median of 2 series of measurements (whose values span 0.8 eV). This design may miss by another amount.", "quench_ps": 13.8, "partly_crystallised": false, "strongest_bragg_peak_of_the_cations": 0.168, "barriers_ev": {"electrons": 1.819, "holes": 2.133}, "r2scan_gap_at_one_k_point_ev": 2.409, "largest_force_left_ev_angstrom": 0.084, "structure_from_learned_potential": {"lattice_angstrom": [[9.567, 5.524, 0.0], [-9.567, 5.524, 0.0], [0.0, 0.0, 45.385]], "sites_fractional": [["Ga", 0.9931, 0.4946, 0.6161], ["Ga", 0.164, 0.8341, 0.6164], ["Ga", 0.9998, 0.0029, 0.6181], ["Ga", 0.1627, 0.3339, 0.6202], ["Ga", 0.3296, 0.6684, 0.6178], ["Ga", 0.3299, 0.1624, 0.6195], ["Ga", 0.4994, 0.4964, 0.6183], ["Ga", 0.6583, 0.8344, 0.6195], ["Ga", 0.4977, 0.0006, 0.6154], ["Ga", 0.6638, 0.3337, 0.6175], ["Ga", 0.836, 0.6691, 0.6165], ["Ga", 0.8255, 0.1611, 0.618], ["N", 0.1604, 0.6634, 0.6039], ["N", 0.3296, 0.9991, 0.6031], ["N", 0.1683, 0.1719, 0.605], ["N", 0.3316, 0.4998, 0.6057], ["N", 0.4945, 0.8323, 0.6027], ["N", 0.4955, 0.3302, 0.6039], ["N", 0.6656, 0.6684, 0.6055], ["N", 0.8284, 0.9958, 0.6046], ["N", 0.665, 0.1691, 0.6029], ["N", 0.8289, 0.499, 0.6032], ["N", 0.9993, 0.8356, 0.6025], ["N", 0.997, 0.3298, 0.6039], ["Ga", 0.1662, 0.6664, 0.5608], ["Ga", 0.3329, 0.0004, 0.5606], ["Ga", 0.1675, 0.1678, 0.5617], ["Ga", 0.3327, 0.4994, 0.5618], ["Ga", 0.4997, 0.8331, 0.5605], ["Ga", 0.4991, 0.3326, 0.5612], ["Ga", 0.6665, 0.6674, 0.5616], ["Ga", 0.8326, 0.999, 0.5615], ["Ga", 0.6672, 0.1676, 0.5605], ["Ga", 0.8325, 0.4996, 0.5605], ["Ga", 0.0001, 0.834, 0.5604], ["Ga", 1.0, 0.3323, 0.5611], ["N", 0.0, 0.5, 0.5469], ["N", 0.1667, 0.8333, 0.5469], ["N", 0.0, 0.0, 0.5469], ["N", 0.1667, 0.3333, 0.5469], ["N", 0.3333, 0.6667, 0.5469], ["N", 0.3333, 0.1667, 0.5469], ["N", 0.5, 0.5, 0.5469], ["N", 0.6667, 0.8333, 0.5469], ["N", 0.5, 0.0, 0.5469], ["N", 0.6667, 0.3333, 0.5469], ["N", 0.8333, 0.6667, 0.5469], ["N", 0.8333, 0.1667, 0.5469], ["Ga", 0.0, 0.5, 0.5038], ["Ga", 0.1667, 0.8333, 0.5038], ["Ga", 0.0, 0.0, 0.5038], ["Ga", 0.1667, 0.3333, 0.5038], ["Ga", 0.3333, 0.6667, 0.5038], ["Ga", 0.3333, 0.1667, 0.5038], ["Ga", 0.5, 0.5, 0.5038], ["Ga", 0.6667, 0.8333, 0.5038], ["Ga", 0.5, 0.0, 0.5038], ["Ga", 0.6667, 0.3333, 0.5038], ["Ga", 0.8333, 0.6667, 0.5038], ["Ga", 0.8333, 0.1667, 0.5038], ["N", 0.1667, 0.6667, 0.4897], ["N", 0.3333, 1.0, 0.4897], ["N", 0.1667, 0.1667, 0.4897], ["N", 0.3333, 0.5, 0.4897], ["N", 0.5, 0.8333, 0.4897], ["N", 0.5, 0.3333, 0.4897], ["N", 0.6667, 0.6667, 0.4897], ["N", 0.8333, 1.0, 0.4897], ["N", 0.6667, 0.1667, 0.4897], ["N", 0.8333, 0.5, 0.4897], ["N", 0.0, 0.8333, 0.4897], ["N", 1.0, 0.3333, 0.4897], ["Ga", 0.1667, 0.6667, 0.4465], ["Ga", 0.3333, 1.0, 0.4465], ["Ga", 0.1667, 0.1667, 0.4465], ["Ga", 0.3333, 0.5, 0.4465], ["Ga", 0.5, 0.8333, 0.4465], ["Ga", 0.5, 0.3333, 0.4465], ["Ga", 0.6667, 0.6667, 0.4465], ["Ga", 0.8333, 1.0, 0.4465], ["Ga", 0.6667, 0.1667, 0.4465], ["Ga", 0.8333, 0.5, 0.4465], ["Ga", 0.0, 0.8333, 0.4465], ["Ga", 1.0, 0.3333, 0.4465], ["N", 0.0, 0.5, 0.4324], ["N", 0.1667, 0.8333, 0.4324], ["N", 0.0, 0.0, 0.4324], ["N", 0.1667, 0.3333, 0.4324], ["N", 0.3333, 0.6667, 0.4324], ["N", 0.3333, 0.1667, 0.4324], ["N", 0.5, 0.5, 0.4324], ["N", 0.6667, 0.8333, 0.4324], ["N", 0.5, 0.0, 0.4324], ["N", 0.6667, 0.3333, 0.4324], ["N", 0.8333, 0.6667, 0.4324], ["N", 0.8333, 0.1667, 0.4324], ["Ga", 0.0, 0.5, 0.3893], ["Ga", 0.1667, 0.8333, 0.3893], ["Ga", 0.0, 0.0, 0.3893], ["Ga", 0.1667, 0.3333, 0.3893], ["Ga", 0.3333, 0.6667, 0.3893], ["Ga", 0.3333, 0.1667, 0.3893], ["Ga", 0.5, 0.5, 0.3893], ["Ga", 0.6667, 0.8333, 0.3893], ["Ga", 0.5, 0.0, 0.3893], ["Ga", 0.6667, 0.3333, 0.3893], ["Ga", 0.8333, 0.6667, 0.3893], ["Ga", 0.8333, 0.1667, 0.3893], ["N", 0.1667, 0.6667, 0.3752], ["N", 0.3333, 1.0, 0.3752], ["N", 0.1667, 0.1667, 0.3752], ["N", 0.3333, 0.5, 0.3752], ["N", 0.5, 0.8333, 0.3752], ["N", 0.5, 0.3333, 0.3752], ["N", 0.6667, 0.6667, 0.3752], ["N", 0.8333, 1.0, 0.3752], ["N", 0.6667, 0.1667, 0.3752], ["N", 0.8333, 0.5, 0.3752], ["N", 0.0, 0.8333, 0.3752], ["N", 1.0, 0.3333, 0.3752], ["H", 0.3333, 1.0, 0.3527], ["H", 0.1667, 0.1667, 0.3527], ["H", 0.3333, 0.5, 0.3527], ["H", 0.5, 0.8333, 0.3527], ["H", 0.6667, 0.6667, 0.3527], ["H", 0.6667, 0.1667, 0.3527], ["H", 0.8333, 0.5, 0.3527], ["H", 0.0, 0.8333, 0.3527], ["H", 1.0, 0.3333, 0.3527], ["Ga", 0.0038, 0.5024, 0.9996], ["Ga", 0.1715, 0.835, 0.9978], ["Ga", 0.0072, 0.0038, 0.9988], ["Ga", 0.1696, 0.3335, 0.9995], ["Ga", 0.3433, 0.6761, 0.9988], ["Ga", 0.3382, 0.1743, 0.0001], ["Ga", 0.5103, 0.5045, 0.9983], ["Ga", 0.6817, 0.8379, 0.003], ["Ga", 0.5075, 0.0, 0.0039], ["Ga", 0.6686, 0.334, 0.0026], ["Ga", 0.8402, 0.6673, 0.0007], ["Ga", 0.8448, 0.1762, 0.001], ["N", 0.1719, 0.6698, 0.0131], ["N", 0.3372, 0.0036, 0.0127], ["N", 0.1717, 0.1701, 0.0147], ["N", 0.3403, 0.504, 0.011], ["N", 0.5103, 0.8332, 0.0156], ["N", 0.5042, 0.3379, 0.0147], ["N", 0.6721, 0.6641, 0.0155], ["N", 0.8461, 0.0113, 0.0145], ["N", 0.6746, 0.1711, 0.0157], ["N", 0.8376, 0.4993, 0.0145], ["N", 0.0058, 0.8363, 0.0133], ["N", 0.0098, 0.3418, 0.0148], ["Ga", 0.1673, 0.6672, 0.0565], ["Ga", 0.3327, 0.0003, 0.0567], ["Ga", 0.1669, 0.167, 0.0571], ["Ga", 0.3345, 0.5006, 0.0559], ["Ga", 0.5009, 0.8322, 0.058], ["Ga", 0.5002, 0.3343, 0.0575], ["Ga", 0.6668, 0.6651, 0.0577], ["Ga", 0.8359, 0.0022, 0.0574], ["Ga", 0.6684, 0.1677, 0.0581], ["Ga", 0.8344, 0.5001, 0.0574], ["Ga", 0.001, 0.8341, 0.0566], ["Ga", 0.0016, 0.3348, 0.0574], ["N", 0.0, 0.5, 0.0713], ["N", 0.1667, 0.8333, 0.0713], ["N", 0.0, 0.0, 0.0713], ["N", 0.1667, 0.3333, 0.0713], ["N", 0.3333, 0.6667, 0.0713], ["N", 0.3333, 0.1667, 0.0713], ["N", 0.5, 0.5, 0.0713], ["N", 0.6667, 0.8333, 0.0713], ["N", 0.5, 0.0, 0.0713], ["N", 0.6667, 0.3333, 0.0713], ["N", 0.8333, 0.6667, 0.0713], ["N", 0.8333, 0.1667, 0.0713], ["Ga", 0.0, 0.5, 0.1145], ["Ga", 0.1667, 0.8333, 0.1145], ["Ga", 0.0, 0.0, 0.1145], ["Ga", 0.1667, 0.3333, 0.1145], ["Ga", 0.3333, 0.6667, 0.1145], ["Ga", 0.3333, 0.1667, 0.1145], ["Ga", 0.5, 0.5, 0.1145], ["Ga", 0.6667, 0.8333, 0.1145], ["Ga", 0.5, 0.0, 0.1145], ["Ga", 0.6667, 0.3333, 0.1145], ["Ga", 0.8333, 0.6667, 0.1145], ["Ga", 0.8333, 0.1667, 0.1145], ["N", 0.1667, 0.6667, 0.1286], ["N", 0.3333, 1.0, 0.1286], ["N", 0.1667, 0.1667, 0.1286], ["N", 0.3333, 0.5, 0.1286], ["N", 0.5, 0.8333, 0.1286], ["N", 0.5, 0.3333, 0.1286], ["N", 0.6667, 0.6667, 0.1286], ["N", 0.8333, 1.0, 0.1286], ["N", 0.6667, 0.1667, 0.1286], ["N", 0.8333, 0.5, 0.1286], ["N", 0.0, 0.8333, 0.1286], ["N", 1.0, 0.3333, 0.1286], ["Ga", 0.1667, 0.6667, 0.1717], ["Ga", 0.3333, 1.0, 0.1717], ["Ga", 0.1667, 0.1667, 0.1717], ["Ga", 0.3333, 0.5, 0.1717], ["Ga", 0.5, 0.8333, 0.1717], ["Ga", 0.5, 0.3333, 0.1717], ["Ga", 0.6667, 0.6667, 0.1717], ["Ga", 0.8333, 1.0, 0.1717], ["Ga", 0.6667, 0.1667, 0.1717], ["Ga", 0.8333, 0.5, 0.1717], ["Ga", 0.0, 0.8333, 0.1717], ["Ga", 1.0, 0.3333, 0.1717], ["N", 0.0, 0.5, 0.1858], ["N", 0.1667, 0.8333, 0.1858], ["N", 0.0, 0.0, 0.1858], ["N", 0.1667, 0.3333, 0.1858], ["N", 0.3333, 0.6667, 0.1858], ["N", 0.3333, 0.1667, 0.1858], ["N", 0.5, 0.5, 0.1858], ["N", 0.6667, 0.8333, 0.1858], ["N", 0.5, 0.0, 0.1858], ["N", 0.6667, 0.3333, 0.1858], ["N", 0.8333, 0.6667, 0.1858], ["N", 0.8333, 0.1667, 0.1858], ["Ga", 0.0, 0.5, 0.2289], ["Ga", 0.1667, 0.8333, 0.2289], ["Ga", 0.0, 0.0, 0.2289], ["Ga", 0.1667, 0.3333, 0.2289], ["Ga", 0.3333, 0.6667, 0.2289], ["Ga", 0.3333, 0.1667, 0.2289], ["Ga", 0.5, 0.5, 0.2289], ["Ga", 0.6667, 0.8333, 0.2289], ["Ga", 0.5, 0.0, 0.2289], ["Ga", 0.6667, 0.3333, 0.2289], ["Ga", 0.8333, 0.6667, 0.2289], ["Ga", 0.8333, 0.1667, 0.2289], ["N", 0.1667, 0.6667, 0.243], ["N", 0.3333, 1.0, 0.243], ["N", 0.1667, 0.1667, 0.243], ["N", 0.3333, 0.5, 0.243], ["N", 0.5, 0.8333, 0.243], ["N", 0.5, 0.3333, 0.243], ["N", 0.6667, 0.6667, 0.243], ["N", 0.8333, 1.0, 0.243], ["N", 0.6667, 0.1667, 0.243], ["N", 0.8333, 0.5, 0.243], ["N", 0.0, 0.8333, 0.243], ["N", 1.0, 0.3333, 0.243], ["H", 0.3333, 1.0, 0.2655], ["H", 0.1667, 0.1667, 0.2655], ["H", 0.3333, 0.5, 0.2655], ["H", 0.5, 0.8333, 0.2655], ["H", 0.6667, 0.6667, 0.2655], ["H", 0.6667, 0.1667, 0.2655], ["H", 0.8333, 0.5, 0.2655], ["H", 0.0, 0.8333, 0.2655], ["H", 1.0, 0.3333, 0.2655], ["O", 0.5106, 0.6899, 0.7746], ["Al", 0.2414, 0.8839, 0.8299], ["Al", 0.7762, 0.6594, 0.723], ["O", 0.1586, 0.2615, 0.822], ["O", 0.4287, 0.7308, 0.8632], ["O", 0.9703, 0.7682, 0.8571], ["O", 0.6145, 0.1006, 0.7035], ["O", 0.866, 0.1266, 0.8542], ["O", 0.9597, 0.4603, 0.6575], ["O", 0.5883, 0.7799, 0.9213], ["O", 0.9221, 0.8176, 0.7049], ["O", 0.3513, 0.2357, 0.9605], ["O", 0.9547, 0.3074, 0.7944], ["O", 0.806, 0.3611, 0.9133], ["O", 0.6458, 0.0637, 0.9185], ["O", 0.455, 0.0732, 0.7539], ["Al", 0.2841, 0.2043, 0.8185], ["O", 0.9211, 0.8378, 0.9156], ["O", 0.4704, 0.54, 0.8905], ["Al", 0.0139, 0.8511, 0.672], ["Al", 0.0236, 0.3538, 0.9394], ["O", 0.072, 0.6514, 0.7008], ["O", 0.7528, 0.6814, 0.8095], ["Al", 0.5602, 0.7282, 0.8846], ["O", 0.2164, 0.0518, 0.9147], ["Al", 0.4021, 0.879, 0.8743], ["Al", 0.5373, 0.1723, 0.6756], ["O", 0.2189, 0.2435, 0.7118], ["O", 0.1301, 0.2963, 0.9592], ["O", 0.0083, 0.3376, 0.7102], ["O", 0.8854, 0.6778, 0.6563], ["Al", 0.631, 0.1129, 0.7415], ["O", 0.0573, 0.5351, 0.7604], ["Al", 0.1689, 0.198, 0.7501], ["O", 0.4732, 0.2569, 0.8103], ["O", 0.9026, 0.5195, 0.8606], ["Al", 0.6012, 0.4368, 0.6866], ["Al", 0.3873, 0.1294, 0.7824], ["O", 0.2175, 0.4508, 0.865], ["O", 0.3147, 0.5372, 0.7063], ["Al", 0.2015, 0.6867, 0.7875], ["O", 0.1281, 0.337, 0.6613], ["O", 0.1637, 0.8208, 0.9564], ["O", 0.6179, 0.9659, 0.7608], ["Al", 0.3475, 0.1401, 0.8867], ["O", 0.0709, 0.0233, 0.9598], ["Al", 0.6122, 0.8083, 0.7479], ["O", 0.7785, 0.5104, 0.7044], ["Al", 0.7341, 0.4277, 0.8832], ["O", 0.76, 0.7903, 0.7461], ["O", 0.6053, 0.8263, 0.6586], ["O", 0.3648, 0.8379, 0.9122], ["Al", 0.3226, 0.5862, 0.8404], ["O", 0.2203, 0.2881, 0.9068], ["O", 0.3189, 0.6748, 0.6583], ["O", 0.4661, 0.5552, 0.8307], ["O", 0.7878, 0.262, 0.7528], ["Al", 0.5502, 0.9454, 0.7979], ["O", 0.6773, 0.262, 0.8629], ["Al", 0.5992, 0.6886, 0.8059], ["O", 0.2152, 0.7555, 0.8588], ["O", 0.5549, 0.0096, 0.9654], ["Al", 0.8894, 0.5389, 0.9333], ["O", 0.357, 0.0117, 0.863], ["Al", 0.9184, 0.8683, 0.8776], ["Al", 0.4758, 0.4422, 0.8589], ["O", 0.8535, 0.6424, 0.9603], ["O", 0.9717, 0.2577, 0.9032], ["O", 0.6526, 0.3389, 0.6587], ["Al", 0.6232, 0.3032, 0.8301], ["Hf", 0.0802, 0.226, 0.8685], ["O", 0.5698, 0.8177, 0.7112], ["Al", 0.9437, 0.8781, 0.7427], ["O", 0.5106, 0.4956, 0.6593], ["O", 0.8215, 0.1607, 0.6579], ["O", 0.2984, 0.2203, 0.7746], ["O", 0.4904, 0.268, 0.7033], ["Al", 0.1922, 0.1851, 0.9401], ["O", 0.043, 0.0373, 0.8686], ["Al", 0.5078, 0.8779, 0.9371], ["Hf", 0.7672, 0.1804, 0.8869], ["Al", 0.3048, 0.1621, 0.6957], ["O", 0.4959, 0.2794, 0.9056], ["O", 0.7373, 0.8241, 0.8691], ["O", 0.3704, 0.8662, 0.7008], ["Al", 0.1307, 0.3687, 0.7977], ["O", 0.1934, 0.5245, 0.9235], ["Hf", 0.7235, 0.6975, 0.937], ["Al", 0.0873, 0.9046, 0.9352], ["O", 0.8532, 0.2203, 0.9608], ["Al", 0.7222, 0.9568, 0.8484], ["O", 0.7519, 0.8304, 0.9672], ["O", 0.2495, 0.0259, 0.8095], ["Al", 0.2154, 0.6998, 0.9345], ["O", 0.2283, 0.0047, 0.715], ["O", 0.0844, 0.7232, 0.8087], ["O", 0.5147, 0.0222, 0.6553], ["Al", 0.7877, 0.2729, 0.7923], ["O", 0.5557, 0.5106, 0.9565], ["O", 0.1371, 0.3361, 0.7593], ["Al", 0.1833, 0.373, 0.6996], ["O", 0.9991, 0.495, 0.9577], ["O", 0.3641, 0.8501, 0.8061], ["O", 0.0324, 0.9995, 0.6567], ["Al", 0.5565, 0.9341, 0.684], ["Al", 0.0466, 0.6737, 0.8746], ["O", 0.3382, 0.2584, 0.8574], ["O", 0.3572, 0.1498, 0.6593], ["Al", 0.3225, 0.9351, 0.7307], ["Al", 0.6835, 0.1747, 0.9492], ["O", 0.0239, 0.0408, 0.7553], ["Hf", 0.4879, 0.6424, 0.6853], ["O", 0.2214, 0.7917, 0.754], ["O", 0.7535, 0.5544, 0.9101], ["O", 0.7709, 0.4113, 0.8068], ["Al", 0.5159, 0.3394, 0.9423], ["O", 0.3612, 0.7338, 0.9601], ["O", 0.5983, 0.9826, 0.867], ["O", 0.2246, 0.5533, 0.8072], ["O", 0.1582, 0.8267, 0.6577], ["O", 0.6357, 0.2997, 0.9611], ["Al", 0.2855, 0.4692, 0.9016], ["Al", 0.9848, 0.3545, 0.7502], ["Al", 0.9127, 0.5617, 0.6789], ["Hf", 0.8783, 0.6177, 0.8222], ["O", 0.6368, 0.4542, 0.8526], ["O", 0.9265, 0.7039, 0.7503], ["O", 0.6019, 0.5774, 0.7091], ["O", 0.6318, 0.1313, 0.8061], ["Al", 0.9567, 0.3077, 0.6722], ["Al", 0.2329, 0.7446, 0.6789], ["O", 0.0522, 0.6649, 0.9128], ["Al", 0.0549, 0.6655, 0.7394], ["O", 0.6446, 0.8715, 0.8157]]}, "structure_after_r2scan": {"lattice_angstrom": [[9.567, 5.524, 0.0], [-9.567, 5.524, 0.0], [0.0, 0.0, 45.385]], "sites_fractional": [["Ga", 0.9913, 0.493, 0.6162], ["Ga", 0.1625, 0.8329, 0.6167], ["Ga", 0.9981, 0.0013, 0.6185], ["Ga", 0.1611, 0.3325, 0.6203], ["Ga", 0.3278, 0.6673, 0.618], ["Ga", 0.3282, 0.161, 0.6196], ["Ga", 0.4977, 0.4945, 0.6183], ["Ga", 0.6564, 0.8324, 0.6198], ["Ga", 0.4959, 0.9987, 0.6156], ["Ga", 0.6617, 0.3314, 0.6178], ["Ga", 0.8344, 0.6676, 0.6165], ["Ga", 0.8239, 0.1595, 0.618], ["N", 0.1587, 0.6622, 0.604], ["N", 0.3281, 0.9977, 0.6032], ["N", 0.1665, 0.1704, 0.6052], ["N", 0.3302, 0.4988, 0.6059], ["N", 0.493, 0.8309, 0.6028], ["N", 0.4941, 0.3287, 0.604], ["N", 0.664, 0.6668, 0.6056], ["N", 0.8269, 0.9942, 0.6047], ["N", 0.6632, 0.1673, 0.6031], ["N", 0.8271, 0.4971, 0.6034], ["N", 0.9982, 0.8344, 0.6027], ["N", 0.9957, 0.3287, 0.6039], ["Ga", 0.166, 0.6664, 0.5609], ["Ga", 0.3327, 0.0002, 0.5607], ["Ga", 0.1673, 0.1677, 0.5618], ["Ga", 0.3325, 0.4993, 0.5619], ["Ga", 0.4995, 0.8331, 0.5606], ["Ga", 0.499, 0.3323, 0.5612], ["Ga", 0.6663, 0.6673, 0.5617], ["Ga", 0.8324, 0.9988, 0.5616], ["Ga", 0.6669, 0.1674, 0.5606], ["Ga", 0.8322, 0.4994, 0.5606], ["Ga", 0.0001, 0.834, 0.5605], ["Ga", 0.9999, 0.3322, 0.5611], ["N", 0.0, 0.5, 0.5469], ["N", 0.1667, 0.8333, 0.5469], ["N", 0.0, 0.0, 0.5469], ["N", 0.1667, 0.3333, 0.5469], ["N", 0.3333, 0.6667, 0.5469], ["N", 0.3333, 0.1667, 0.5469], ["N", 0.5, 0.5, 0.5469], ["N", 0.6667, 0.8333, 0.5469], ["N", 0.5, 0.0, 0.5469], ["N", 0.6667, 0.3333, 0.5469], ["N", 0.8333, 0.6667, 0.5469], ["N", 0.8333, 0.1667, 0.5469], ["Ga", 0.0, 0.5, 0.5038], ["Ga", 0.1667, 0.8333, 0.5038], ["Ga", 0.0, 0.0, 0.5038], ["Ga", 0.1667, 0.3333, 0.5038], ["Ga", 0.3333, 0.6667, 0.5038], ["Ga", 0.3333, 0.1667, 0.5038], ["Ga", 0.5, 0.5, 0.5038], ["Ga", 0.6667, 0.8333, 0.5038], ["Ga", 0.5, 0.0, 0.5038], ["Ga", 0.6667, 0.3333, 0.5038], ["Ga", 0.8333, 0.6667, 0.5038], ["Ga", 0.8333, 0.1667, 0.5038], ["N", 0.1667, 0.6667, 0.4897], ["N", 0.3333, 1.0, 0.4897], ["N", 0.1667, 0.1667, 0.4897], ["N", 0.3333, 0.5, 0.4897], ["N", 0.5, 0.8333, 0.4897], ["N", 0.5, 0.3333, 0.4897], ["N", 0.6667, 0.6667, 0.4897], ["N", 0.8333, 1.0, 0.4897], ["N", 0.6667, 0.1667, 0.4897], ["N", 0.8333, 0.5, 0.4897], ["N", 0.0, 0.8333, 0.4897], ["N", 1.0, 0.3333, 0.4897], ["Ga", 0.1667, 0.6667, 0.4465], ["Ga", 0.3333, 1.0, 0.4465], ["Ga", 0.1667, 0.1667, 0.4465], ["Ga", 0.3333, 0.5, 0.4465], ["Ga", 0.5, 0.8333, 0.4465], ["Ga", 0.5, 0.3333, 0.4465], ["Ga", 0.6667, 0.6667, 0.4465], ["Ga", 0.8333, 1.0, 0.4465], ["Ga", 0.6667, 0.1667, 0.4465], ["Ga", 0.8333, 0.5, 0.4465], ["Ga", 0.0, 0.8333, 0.4465], ["Ga", 1.0, 0.3333, 0.4465], ["N", 0.0, 0.5, 0.4324], ["N", 0.1667, 0.8333, 0.4324], ["N", 0.0, 0.0, 0.4324], ["N", 0.1667, 0.3333, 0.4324], ["N", 0.3333, 0.6667, 0.4324], ["N", 0.3333, 0.1667, 0.4324], ["N", 0.5, 0.5, 0.4324], ["N", 0.6667, 0.8333, 0.4324], ["N", 0.5, 0.0, 0.4324], ["N", 0.6667, 0.3333, 0.4324], ["N", 0.8333, 0.6667, 0.4324], ["N", 0.8333, 0.1667, 0.4324], ["Ga", 0.0, 0.5, 0.3893], ["Ga", 0.1667, 0.8333, 0.3893], ["Ga", 0.0, 0.0, 0.3893], ["Ga", 0.1667, 0.3333, 0.3893], ["Ga", 0.3333, 0.6667, 0.3893], ["Ga", 0.3333, 0.1667, 0.3893], ["Ga", 0.5, 0.5, 0.3893], ["Ga", 0.6667, 0.8333, 0.3893], ["Ga", 0.5, 0.0, 0.3893], ["Ga", 0.6667, 0.3333, 0.3893], ["Ga", 0.8333, 0.6667, 0.3893], ["Ga", 0.8333, 0.1667, 0.3893], ["N", 0.1667, 0.6667, 0.3752], ["N", 0.3333, 1.0, 0.3752], ["N", 0.1667, 0.1667, 0.3752], ["N", 0.3333, 0.5, 0.3752], ["N", 0.5, 0.8333, 0.3752], ["N", 0.5, 0.3333, 0.3752], ["N", 0.6667, 0.6667, 0.3752], ["N", 0.8333, 1.0, 0.3752], ["N", 0.6667, 0.1667, 0.3752], ["N", 0.8333, 0.5, 0.3752], ["N", 0.0, 0.8333, 0.3752], ["N", 1.0, 0.3333, 0.3752], ["H", 0.3333, 1.0, 0.3527], ["H", 0.1667, 0.1667, 0.3527], ["H", 0.3333, 0.5, 0.3527], ["H", 0.5, 0.8333, 0.3527], ["H", 0.6667, 0.6667, 0.3527], ["H", 0.6667, 0.1667, 0.3527], ["H", 0.8333, 0.5, 0.3527], ["H", 0.0, 0.8333, 0.3527], ["H", 1.0, 0.3333, 0.3527], ["Ga", 0.001, 0.4998, 0.9997], ["Ga", 0.1689, 0.833, 0.9976], ["Ga", 0.005, 0.0018, 0.9989], ["Ga", 0.1669, 0.3313, 0.9995], ["Ga", 0.3409, 0.6751, 0.9988], ["Ga", 0.3364, 0.173, 0.0002], ["Ga", 0.5078, 0.5029, 0.9985], ["Ga", 0.6796, 0.8358, 0.0026], ["Ga", 0.5059, 1.0, 0.003], ["Ga", 0.6663, 0.3318, 0.0026], ["Ga", 0.8375, 0.6653, 0.0007], ["Ga", 0.8409, 0.1737, 0.0007], ["N", 0.1693, 0.668, 0.0131], ["N", 0.3352, 0.0021, 0.0125], ["N", 0.1699, 0.1685, 0.0147], ["N", 0.3379, 0.5027, 0.0111], ["N", 0.509, 0.8333, 0.0152], ["N", 0.5022, 0.3365, 0.0149], ["N", 0.6702, 0.6625, 0.0155], ["N", 0.8438, 0.0093, 0.0144], ["N", 0.6724, 0.1694, 0.0158], ["N", 0.8354, 0.4976, 0.0146], ["N", 0.0038, 0.8344, 0.0134], ["N", 0.0068, 0.339, 0.0148], ["Ga", 0.1668, 0.667, 0.0564], ["Ga", 0.3325, 0.0001, 0.0566], ["Ga", 0.1667, 0.1669, 0.0571], ["Ga", 0.3341, 0.5004, 0.0559], ["Ga", 0.501, 0.8326, 0.0577], ["Ga", 0.5, 0.3342, 0.0575], ["Ga", 0.6667, 0.6651, 0.0577], ["Ga", 0.8357, 0.0021, 0.0572], ["Ga", 0.6681, 0.1673, 0.058], ["Ga", 0.834, 0.4999, 0.0574], ["Ga", 0.0007, 0.8339, 0.0566], ["Ga", 0.0011, 0.3344, 0.0573], ["N", 0.0, 0.5, 0.0713], ["N", 0.1667, 0.8333, 0.0713], ["N", 0.0, 0.0, 0.0713], ["N", 0.1667, 0.3333, 0.0713], ["N", 0.3333, 0.6667, 0.0713], ["N", 0.3333, 0.1667, 0.0713], ["N", 0.5, 0.5, 0.0713], ["N", 0.6667, 0.8333, 0.0713], ["N", 0.5, 0.0, 0.0713], ["N", 0.6667, 0.3333, 0.0713], ["N", 0.8333, 0.6667, 0.0713], ["N", 0.8333, 0.1667, 0.0713], ["Ga", 0.0, 0.5, 0.1145], ["Ga", 0.1667, 0.8333, 0.1145], ["Ga", 0.0, 0.0, 0.1145], ["Ga", 0.1667, 0.3333, 0.1145], ["Ga", 0.3333, 0.6667, 0.1145], ["Ga", 0.3333, 0.1667, 0.1145], ["Ga", 0.5, 0.5, 0.1145], ["Ga", 0.6667, 0.8333, 0.1145], ["Ga", 0.5, 0.0, 0.1145], ["Ga", 0.6667, 0.3333, 0.1145], ["Ga", 0.8333, 0.6667, 0.1145], ["Ga", 0.8333, 0.1667, 0.1145], ["N", 0.1667, 0.6667, 0.1286], ["N", 0.3333, 1.0, 0.1286], ["N", 0.1667, 0.1667, 0.1286], ["N", 0.3333, 0.5, 0.1286], ["N", 0.5, 0.8333, 0.1286], ["N", 0.5, 0.3333, 0.1286], ["N", 0.6667, 0.6667, 0.1286], ["N", 0.8333, 1.0, 0.1286], ["N", 0.6667, 0.1667, 0.1286], ["N", 0.8333, 0.5, 0.1286], ["N", 0.0, 0.8333, 0.1286], ["N", 1.0, 0.3333, 0.1286], ["Ga", 0.1667, 0.6667, 0.1717], ["Ga", 0.3333, 1.0, 0.1717], ["Ga", 0.1667, 0.1667, 0.1717], ["Ga", 0.3333, 0.5, 0.1717], ["Ga", 0.5, 0.8333, 0.1717], ["Ga", 0.5, 0.3333, 0.1717], ["Ga", 0.6667, 0.6667, 0.1717], ["Ga", 0.8333, 1.0, 0.1717], ["Ga", 0.6667, 0.1667, 0.1717], ["Ga", 0.8333, 0.5, 0.1717], ["Ga", 0.0, 0.8333, 0.1717], ["Ga", 1.0, 0.3333, 0.1717], ["N", 0.0, 0.5, 0.1858], ["N", 0.1667, 0.8333, 0.1858], ["N", 0.0, 0.0, 0.1858], ["N", 0.1667, 0.3333, 0.1858], ["N", 0.3333, 0.6667, 0.1858], ["N", 0.3333, 0.1667, 0.1858], ["N", 0.5, 0.5, 0.1858], ["N", 0.6667, 0.8333, 0.1858], ["N", 0.5, 0.0, 0.1858], ["N", 0.6667, 0.3333, 0.1858], ["N", 0.8333, 0.6667, 0.1858], ["N", 0.8333, 0.1667, 0.1858], ["Ga", 0.0, 0.5, 0.2289], ["Ga", 0.1667, 0.8333, 0.2289], ["Ga", 0.0, 0.0, 0.2289], ["Ga", 0.1667, 0.3333, 0.2289], ["Ga", 0.3333, 0.6667, 0.2289], ["Ga", 0.3333, 0.1667, 0.2289], ["Ga", 0.5, 0.5, 0.2289], ["Ga", 0.6667, 0.8333, 0.2289], ["Ga", 0.5, 0.0, 0.2289], ["Ga", 0.6667, 0.3333, 0.2289], ["Ga", 0.8333, 0.6667, 0.2289], ["Ga", 0.8333, 0.1667, 0.2289], ["N", 0.1667, 0.6667, 0.243], ["N", 0.3333, 1.0, 0.243], ["N", 0.1667, 0.1667, 0.243], ["N", 0.3333, 0.5, 0.243], ["N", 0.5, 0.8333, 0.243], ["N", 0.5, 0.3333, 0.243], ["N", 0.6667, 0.6667, 0.243], ["N", 0.8333, 1.0, 0.243], ["N", 0.6667, 0.1667, 0.243], ["N", 0.8333, 0.5, 0.243], ["N", 0.0, 0.8333, 0.243], ["N", 1.0, 0.3333, 0.243], ["H", 0.3333, 1.0, 0.2655], ["H", 0.1667, 0.1667, 0.2655], ["H", 0.3333, 0.5, 0.2655], ["H", 0.5, 0.8333, 0.2655], ["H", 0.6667, 0.6667, 0.2655], ["H", 0.6667, 0.1667, 0.2655], ["H", 0.8333, 0.5, 0.2655], ["H", 0.0, 0.8333, 0.2655], ["H", 1.0, 0.3333, 0.2655], ["O", 0.4986, 0.6759, 0.7742], ["Al", 0.228, 0.8714, 0.8293], ["Al", 0.7678, 0.6522, 0.7232], ["O", 0.1489, 0.2523, 0.8222], ["O", 0.4157, 0.7211, 0.8636], ["O", 0.9565, 0.756, 0.8576], ["O", 0.6064, 0.0928, 0.704], ["O", 0.8584, 0.1154, 0.8539], ["O", 0.9554, 0.4569, 0.6575], ["O", 0.5794, 0.7737, 0.9214], ["O", 0.915, 0.811, 0.7052], ["O", 0.3479, 0.2334, 0.9605], ["O", 0.9458, 0.3004, 0.7949], ["O", 0.7878, 0.3419, 0.915], ["O", 0.6424, 0.0548, 0.9182], ["O", 0.4451, 0.0645, 0.7544], ["Al", 0.2743, 0.1955, 0.8189], ["O", 0.9155, 0.8307, 0.9157], ["O", 0.4623, 0.5337, 0.8905], ["Al", 0.0079, 0.8468, 0.6724], ["Al", 0.017, 0.347, 0.9394], ["O", 0.0648, 0.6467, 0.7009], ["O", 0.7393, 0.6683, 0.8099], ["Al", 0.5502, 0.7231, 0.8847], ["O", 0.2132, 0.0481, 0.9152], ["Al", 0.3921, 0.8718, 0.8742], ["Al", 0.5321, 0.1667, 0.6761], ["O", 0.213, 0.2381, 0.7122], ["O", 0.1249, 0.2914, 0.9595], ["O", 0.0016, 0.3312, 0.7103], ["O", 0.8807, 0.674, 0.6564], ["Al", 0.6209, 0.103, 0.7421], ["O", 0.0473, 0.527, 0.7602], ["Al", 0.1607, 0.1909, 0.7502], ["O", 0.4629, 0.248, 0.8108], ["O", 0.8893, 0.5068, 0.862], ["Al", 0.5947, 0.4309, 0.6868], ["Al", 0.3774, 0.1215, 0.7827], ["O", 0.2081, 0.4427, 0.8653], ["O", 0.3083, 0.5314, 0.7066], ["Al", 0.1889, 0.6747, 0.7874], ["O", 0.1241, 0.3335, 0.6615], ["O", 0.1565, 0.8151, 0.9563], ["O", 0.6045, 0.9541, 0.7611], ["Al", 0.3427, 0.135, 0.8869], ["O", 0.0664, 0.0191, 0.9599], ["Al", 0.6006, 0.7974, 0.748], ["O", 0.7723, 0.5051, 0.7044], ["Al", 0.7163, 0.4117, 0.8845], ["O", 0.7506, 0.7836, 0.7462], ["O", 0.5992, 0.8208, 0.6587], ["O", 0.3579, 0.8329, 0.9122], ["Al", 0.3125, 0.5773, 0.8404], ["O", 0.2133, 0.282, 0.9071], ["O", 0.3141, 0.6718, 0.6586], ["O", 0.4548, 0.5454, 0.8307], ["O", 0.7787, 0.2518, 0.7531], ["Al", 0.5381, 0.9354, 0.7982], ["O", 0.6653, 0.2504, 0.8633], ["Al", 0.5869, 0.6765, 0.8055], ["O", 0.2036, 0.7512, 0.8594], ["O", 0.5493, 0.0135, 0.9643], ["Al", 0.8817, 0.5322, 0.934], ["O", 0.3527, 0.0077, 0.8637], ["Al", 0.9097, 0.8606, 0.8777], ["Al", 0.4665, 0.4349, 0.859], ["O", 0.8468, 0.6376, 0.9605], ["O", 0.9639, 0.2524, 0.903], ["O", 0.6472, 0.3336, 0.659], ["Al", 0.6124, 0.2932, 0.8304], ["Hf", 0.0728, 0.2173, 0.8686], ["O", 0.5605, 0.809, 0.7113], ["Al", 0.9339, 0.8708, 0.743], ["O", 0.5058, 0.4902, 0.6593], ["O", 0.8175, 0.1576, 0.6579], ["O", 0.2885, 0.2118, 0.775], ["O", 0.4844, 0.2619, 0.7036], ["Al", 0.188, 0.1808, 0.9403], ["O", 0.037, 0.029, 0.8691], ["Al", 0.5032, 0.8776, 0.9368], ["Hf", 0.7589, 0.1687, 0.886], ["Al", 0.2987, 0.1566, 0.6958], ["O", 0.4931, 0.2765, 0.9057], ["O", 0.7283, 0.8155, 0.8695], ["O", 0.3624, 0.8591, 0.7015], ["Al", 0.1211, 0.3596, 0.7979], ["O", 0.1881, 0.5192, 0.924], ["Hf", 0.7164, 0.6927, 0.9366], ["Al", 0.082, 0.9006, 0.9352], ["O", 0.848, 0.2152, 0.9606], ["Al", 0.714, 0.9462, 0.8477], ["O", 0.7479, 0.8251, 0.9669], ["O", 0.2395, 0.0168, 0.8101], ["Al", 0.2102, 0.695, 0.9344], ["O", 0.2217, 0.9991, 0.715], ["O", 0.0725, 0.7109, 0.8092], ["O", 0.5077, 0.0164, 0.6556], ["Al", 0.7783, 0.2628, 0.7927], ["O", 0.5499, 0.5078, 0.9569], ["O", 0.1275, 0.3278, 0.7595], ["Al", 0.1772, 0.3674, 0.6999], ["O", 0.991, 0.4876, 0.958], ["O", 0.3524, 0.8392, 0.8065], ["O", 0.0254, 0.9949, 0.6572], ["Al", 0.5478, 0.9267, 0.6842], ["Al", 0.0345, 0.6627, 0.8749], ["O", 0.3283, 0.2512, 0.858], ["O", 0.3519, 0.1464, 0.6595], ["Al", 0.3126, 0.927, 0.7311], ["Al", 0.6833, 0.1799, 0.9467], ["O", 0.0154, 0.034, 0.7553], ["Hf", 0.4804, 0.6359, 0.6851], ["O", 0.2102, 0.784, 0.7544], ["O", 0.7434, 0.5421, 0.9113], ["O", 0.7605, 0.4003, 0.8074], ["Al", 0.5125, 0.3384, 0.9423], ["O", 0.3565, 0.7328, 0.9603], ["O", 0.5907, 0.9709, 0.8669], ["O", 0.2132, 0.5437, 0.8076], ["O", 0.1531, 0.8232, 0.6581], ["O", 0.6311, 0.2989, 0.9616], ["Al", 0.2774, 0.4627, 0.9017], ["Al", 0.9756, 0.3462, 0.7502], ["Al", 0.906, 0.5568, 0.6788], ["Hf", 0.8647, 0.6057, 0.823], ["O", 0.6267, 0.4442, 0.8531], ["O", 0.9166, 0.6962, 0.7507], ["O", 0.594, 0.5704, 0.7093], ["O", 0.6223, 0.1211, 0.8065], ["Al", 0.9526, 0.3042, 0.6721], ["Al", 0.2261, 0.7395, 0.6792], ["O", 0.0434, 0.6541, 0.9131], ["Al", 0.0445, 0.658, 0.7396], ["O", 0.6315, 0.8589, 0.8156]]}, "definitions": "The barrier for holes is the channel's valence edge less the insulator's, and that for electrons is the insulator's conduction edge less the channel's. By our own rule, the glass's valence edge passes over one filled level for every 20 anions, which in oxides usually puts it 0.2 to 0.7 eV under the highest, and with nitrogen can put it further. Its conduction edge passes over up to as many empty levels that are spread over fewer than ten atoms.", "run_times": ["r²SCAN and HSE06 on the channel's crystal (4 atoms): 11 s on 16 vCPUs (Intel Xeon).", "melt, quench and vibrations of the glass with PET-MAD, 6 runs (120 atoms): 1,011 to 3,952 s each on 4 vCPUs (AMD EPYC, Intel Xeon).", "r²SCAN relaxation of the glass in the DFT code, 6 runs (120 atoms): 106 to 282 s each on 16 vCPUs (AMD EPYC, Intel Xeon).", "levels of the glass in the DFT code, once with HSE06 and twice with dielectric-dependent PBE0, 6 runs (120 atoms): 231 to 403 s each on 16 vCPUs (AMD EPYC, Intel Xeon).", "melt and quench of the insulator on the channel with PET-MAD, 10 runs (302 atoms): 782 to 4,257 s each on 16 vCPUs (AMD EPYC, Intel Xeon).", "r²SCAN relaxation of the stack in the DFT code, 10 runs (392 atoms): 305 to 552 s each on 16 vCPUs (AMD EPYC, Intel Xeon)."]}